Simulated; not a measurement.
{"formula": "Sc2NiAu3", "space_group": "P4mm", "property": "orbital make-up of the electronic states", "method": {"name": "r²SCAN, with Löwdin's projections of the states", "program": "our DFT code", "known_error": "In our tests on 61 crystals, our DFT code and VASP agreed within 0.05 eV on a centre and 1 point on a share nine times in ten, but another choice of orbitals often changes a share by 10 to 60% of itself, and typically moves a centre by 0.1 eV, or by 0.3 for an early metal's d and 0.7 for a metal's p."}, "notes": ["Our DFT code projects the states on free atoms' orbitals, made orthogonal by Löwdin's method, and our own script averages over energy, so counts and shares are approximate.", "A shell's centre is the mean energy of the middle 80% of its filled states, over all its element's atoms, and its marks are the means around their 10% and 90% points. Its count includes its share of the bonds, so a formally empty shell has one too.", "Energies are from the Fermi level, and states are counted down to −12 eV, or −17 for Sc 3d. A shell may have gaps between its marks, so its centre is a mean and needn't be a level. Weight in a distant band can pull a mark far out, and the centre too.", "Densities of states are of both spins, and are converged to about 5%, except beside narrow peaks and in dips. Those at the Fermi level are averaged over about 0.1 eV, so beside a steep edge they take in its tail.", "The rest of the states lies in shells that aren't named, such as most elements' outer s, or in no orbital, as between the atoms. Most metals' empty p shells aren't projected on, so their neighbours' counts and shares take in part of that weight.", "The d shell of Sc is wide enough to take in part of the neighbours' states, so its weight in the filled states and at the Fermi level can be too high.", "These states are calculated without spin–orbit coupling, which would split Au 5d."], "structure": {"cell": {"a": 3.462, "c": 8.644}, "sites": [["Sc", "1a", 0, 0, 0], ["Sc", "1b", 0.5, 0.5, 0.4796], ["Ni", "1a", 0, 0, 0.3267], ["Au", "1a", 0, 0, 0.6429], ["Au", "1b", 0.5, 0.5, 0.1668], ["Au", "1b", 0.5, 0.5, 0.8306]], "relaxed_in": "r²SCAN", "starting_structure": "a calculated one from the Open Quantum Materials Database"}, "values": {"filled_shells": {"Sc 3d": {"electrons_per_atom": 1.9, "centre_eV": -2.32, "lower_mark_eV": -5.8, "upper_mark_eV": -0.3}, "Ni 3d": {"electrons_per_atom": 9.0, "centre_eV": -1.09, "lower_mark_eV": -2.2, "upper_mark_eV": -0.6}, "Au 5d": {"electrons_per_atom": 9.6, "centre_eV": -4.87, "lower_mark_eV": -6.1, "upper_mark_eV": -3.4}}, "states_at_the_fermi_level_per_eV_per_atom": 0.48, "mean_states_per_eV_per_atom_in_ranges_from_the_fermi_level": {"−1.5 to 0 eV": 1.31, "−0.3 to 0 eV": 0.58, "0 to 0.3 eV": 0.4, "0 to 1.5 eV": 0.33}, "shares_at_the_fermi_level_percent": {"Sc 3d": 45, "Ni 3d": 18, "Au 5d": 3, "the rest": 34}, "states_at_the_fermi_level_per_eV_per_atom_of_its_element": {"Sc 3d": 0.65, "Ni 3d": 0.52, "Au 5d": 0.031}}, "ground_state": {"method": "r²SCAN", "program": "our DFT code", "energy_above_hull_meV_per_atom": 75, "magnetic_order": "none"}, "notes_on_the_results": {"notes": ["Within 1.5 eV of the Fermi level the density of states, per eV and atom and averaged over about 0.1 eV, is highest (2.16) at −1.05 eV. It stays above half of that from −1.48 to −0.68 eV. Within 1.5 eV of the Fermi level it is lowest (0.23) at +1.05 eV."]}, "run_times": {"this_property": ["Our DFT code, r²SCAN single point with density of states (6 atoms, 400 k-points, 2,888-point k-mesh for the density of states): 1.8 min on 4 vCPUs (Intel Xeon)."]}}